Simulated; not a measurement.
{"formula": "Mg14FeZn", "space_group": "Amm2", "property": "relaxed structure and formation energy", "method": {"name": "r²SCAN", "program": "dft", "known_error": "On magnetic metals in our tests, it missed measured formation enthalpies by 0.08 eV per atom and volumes by 2% on average. Its competing phases and elements may have used any of our builds. Put on one zero, their energies agreed within 0.13 meV per atom in nine of ten, but about one magnetic run in fifty ended in another state."}, "notes": ["A learned potential took the relaxation's first steps, and DFT finished it. No distortion of lower symmetry was looked for, except any that an order of spins or orbitals brings, so the crystal may be unstable against one.", "The hull is built from a list of measured and predicted phases of these elements, in the same method. Most of those were relaxed by a learned potential and then loosely by DFT, which in a few left the potential's cell as it was.", "In our tests the cohesive energies of 22 transition metals missed by 0.4 eV per atom on average, and a compound carries its elements' errors in proportion.", "The states at the Fermi level are averaged over about 0.1 eV.", "A label such as Mg1 counts that element's sites, in the structure's order.", "The formation energy is relative to hcp Mg, ferromagnetic bcc Fe and hcp Zn.", "The relaxed crystal is itself among the listed phases, one from the Materials Project.", "r²SCAN puts the magnetic metals Cr, Fe and Co too low in energy beside many of their compounds, so one that has been made can seem unstable, most of all where that element is among its competing phases. In our tests, the formation energies of CoSb, Co₂P, Zr₂Co, HfCo₂, FeGe, FeSi and Cr₃Si lay about 0.1 to 0.2 eV per atom above measured ones, but those of Pt's alloys with Cr or Fe (CrPt₃, FePt, FePt₃ and Fe₃Pt) lay about as far below.", "r²SCAN can give a metal moments that are too large, or that the real one lacks, and can choose the wrong order."], "caution": "Some of these results are doubtful; see the notes after them.", "values": {"formation_energy_eV_per_atom": 0.073, "energy_above_hull_meV_per_atom": 89, "cohesive_energy_eV_per_atom": 1.81, "band_gap_eV": 0.0, "states_at_fermi_level_per_eV_per_atom": 0.4, "unenhanced_sommerfeld_coefficient_mJ_per_K2_per_mol_of_atoms": 0.95, "density_g_per_cm3": 2.28, "volume_Å3_per_atom": 21.0, "magnetic_order": "antiferromagnetic", "kind_of_order_is_decided_in_this_method": true, "net_moment_μB_per_formula_unit": 0.0, "dimensions_of_bonding": 3, "is_polar": true, "nearest_neighbours_Å": {"Mg–Fe": 2.93, "Mg–Zn": 2.94, "Mg–Mg": 3.02}, "neighbours": {"Mg1, Mg2 and Mg5": "12 Mg at 3.07 to 3.24 Å [anticuboctahedron]", "Mg3": "11 Mg at 3.04 to 3.14 Å and 1 Zn at 3.05 Å [anticuboctahedron]", "Mg4": "1 Fe at 3.02 Å and 11 Mg at 3.03 to 3.17 Å [anticuboctahedron]", "Mg6": "2 Fe at 2.99 and 3.21 Å, 2 Zn at 3.02 and 3.18 Å and 8 Mg at 3.02 to 3.16 Å [anticuboctahedron]", "Mg7": "1 Fe at 2.93 Å, 1 Zn at 2.94 Å and 10 Mg at 3.02 to 3.24 Å [anticuboctahedron]", "Fe": "10 Mg at 2.93 to 3.21 Å and 2 Zn at 3.14 Å [anticuboctahedron]", "Zn": "10 Mg at 2.94 to 3.18 Å and 2 Fe at 3.14 Å [anticuboctahedron]"}, "lowest_mixture_of_other_formulas": [{"formula": "Mg", "share_of_atoms": 0.844}, {"formula": "MgZn2", "space_group": "P6_3/mmc", "share_of_atoms": 0.094, "formation_energy_eV_per_atom": -0.165, "structure_is_from": "the Materials Project"}, {"formula": "Fe", "share_of_atoms": 0.062}], "energy_above_that_mixture_meV_per_atom": 89}, "structure": {"cell": {"a": 9.998, "b": 6.285, "c": 10.695}, "sites": [["Mg", "2a", 0, 0, 0], ["Mg", "2a", 0, 0, 0.4997], ["Mg", "4c", 0.2525, 0, 0.1694], ["Mg", "4c", 0.2532, 0, 0.6676], ["Mg", "4d", 0, 0.2496, 0.7527], ["Mg", "4e", 0.5, 0.2483, 0.7429], ["Mg", "8f", 0.2673, 0.2482, 0.4236], ["Fe", "2b", 0.5, 0, 0.5045], ["Zn", "2b", 0.5, 0, 0.0023]], "relaxed_in": "r²SCAN", "before_relaxation": {"source": "a calculated one from the Alexandria database", "space_group": "Amm2", "cell": {"a": 10.095, "b": 6.255, "c": 10.684}, "sites": [["Mg", "2a", 0, 0, 0], ["Mg", "2a", 0, 0, 0.5001], ["Mg", "4c", 0.2506, 0, 0.17], ["Mg", "4c", 0.2558, 0, 0.6671], ["Mg", "4d", 0, 0.2488, 0.7534], ["Mg", "4e", 0.5, 0.2494, 0.7408], ["Mg", "8f", 0.2722, 0.2463, 0.4246], ["Fe", "2b", 0.5, 0, 0.5017], ["Zn", "2b", 0.5, 0, 0.0018]]}}, "notes_on_the_results": {"notes": ["Another structure of this formula, one from the Materials Project in space group P-6m2, lies 1 meV per atom above the crystal, which counts as a tie, and has nearly the same volume."]}, "run_times": {"relaxation_and_ground_state": ["The learned potential PET-OMat, first guess at the structure, which DFT may not use (16 atoms): 10 s on 4 vCPUs (Intel Xeon).", "r²SCAN single point, 2 runs (16 atoms): 27 s (144 k-points, light settings) and 76 s (32 k-points, spin-polarised) on 4 vCPUs (Intel Xeon).", "r²SCAN single point, 11 runs (spin-polarised): from 19 s (16 atoms, 144 k-points, light settings) to 2.7 min (32 atoms, 384 k-points) on 16 vCPUs, summing to 11 min.", "r²SCAN relaxation, 4 runs (spin-polarised): from 35 s (16 atoms, 120 k-points, 4 steps) to 2.8 min (32 atoms, 384 k-points, 4 steps) on 16 vCPUs (AMD EPYC), summing to 7.2 min.", "r²SCAN single point (32 atoms, 384 k-points, spin-polarised): 19 min on 32 vCPUs (Intel Xeon).", "r²SCAN relaxation (32 atoms, 384 k-points, spin-polarised, 3 steps): 21 min on 32 vCPUs (AMD EPYC).", "r²SCAN single point with band energies (32 atoms, 384 k-points, bands at 84 k-points, spin-polarised): 3.4 min on 16 vCPUs (AMD EPYC).", "Together these used 27 vCPU-hours."]}}